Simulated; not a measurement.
{"formula": "ZrTi2Te4", "space_group": "C2/m", "property": "magnetocrystalline anisotropy and orbital moments", "method": {"name": "r²SCAN with spin–orbit coupling, in the projected form, by second variation, summed by tetrahedra", "program": "dft", "known_error": "On 20 ferromagnetic metals in our tests, given their measured structures and orders, it had the measured easy direction for 16 and the anisotropy constant within a factor of two for 10, but another order can reverse its sign. r²SCAN has no unique form for spins that can tilt. On 60 random magnets with small cells, in the DFT code but with smearing, older PAW data and coarser k-meshes, the spin–orbit part in its multicollinear form, which we trust less, differed from the projected form's by a median of 21%, and had the other sign for 6. In the projected form, second variation came within 10% of self-consistent runs for 56 of the 58 of those that had both."}, "notes": ["The anisotropy is for 0 K, and includes the dipolar energy. We haven't tested the orbital moments against measurements.", "An element's sites are numbered as they come in the structure.", "The remaining notes are on the crystal's structure and ground state.", "r²SCAN+rVV10 can give a metal moments that are too large, or that the real one lacks, and can choose the wrong order."], "caution": "Some of these results are doubtful; see the notes after them.", "structure": {"cell": {"a": 14.716, "b": 3.922, "c": 7.135, "beta": 119}, "sites": [["Zr", "2a", 0, 0, 0], ["Ti", "4i", 0.2458, 0, 0.2934], ["Te", "4i", 0.1136, 0, 0.4624], ["Te", "4i", 0.3611, 0, 0.0367]], "relaxed_in": "r²SCAN+rVV10", "starting_structure": "a calculated one from the Alexandria database"}, "values": {"anisotropy_constant_MJ_per_m3": 0.016, "anisotropy_energy_meV_per_magnetic_atom": 0.0091, "easy_axis": "b", "hard_axis": "[1 0 0.71]", "direction_is_clear_of_the_k_point_error": false, "spin_magnetisation_T": 0.1, "orbital_moments_μB": {"spins along b": {"Zr": -0.01, "Ti": -0.022, "Te1": 0.005, "Te2": 0.002}, "spins along [0.08 0 1]": {"Zr": -0.008, "Ti": -0.01, "Te1": 0.003, "Te2": 0.003}}}, "ground_state": {"method": "r²SCAN+rVV10", "program": "dft", "energy_above_hull_meV_per_atom": 21, "magnetic_order": "ferromagnetic"}, "notes_on_the_results": {"notes": ["Spin–orbit coupling is added to the collinear state by second variation. In r²SCAN the spin moments within atomic spheres are Zr −0.19, Ti 0.79, Te1 −0.04 μB.", "The easiest direction comes out as b. Spins along [0.08 0 1] cost 0.0091 meV per magnetic atom more, and along [1 0 0.71], the hardest, 0.1915. The barrier between the first two is K = 0.0162 MJ/m³, to within about 0.0189 from the k-points and how they are summed. K is too near its error, so which direction is easier isn't settled.", "In meV per magnetic atom, the energy along [0.08 0 1] less that along b is made of +0.0150 from spin–orbit coupling in second variation with smearing, −0.0064 from removing the smearing and +0.0005 from the dipolar fields between the atoms (without a sample's shape). Half the change in each element's spin–orbit energy is Zr −0.0288, Ti +0.0230, Te +0.0181. That splits what two elements cause together equally between them, and would add up to the first part if second order were exact.", "Orbital moments are means over a site's atoms, projected on orthogonalised (Löwdin) atomic orbitals, in second variation, and positive where parallel to the atom's spin.", "The anisotropy field 2|K|/M would be 0.397 T and the hardness 1.39, but no field, magnetic hardness or energy product is given as a value, since K's sign isn't settled.", "The elements' parts nearly cancel, so second variation may be far off a self-consistent result.", "The dipolar part is summed over the spin density of the run without spin–orbit coupling. It leaves out each atom's field on itself, taking an atom to be all the points that lie nearest to it. With touching spheres as the atoms, it would be +0.0003 meV per magnetic atom, in place of +0.0005.", "In its projected form, r²SCAN sees the spin density only along the direction that is being tested, so a tilt of the spins away from that direction has no exchange field.", "The finest k-mesh has 1,920 points. The directions' energies are summed on it by tetrahedra, which have no smearing but converge more slowly with the k-mesh. The density, the spin and orbital moments and the elements' shares have a Gaussian smearing of 0.1 eV. The PAW data and the cutoff, of 396 eV, are the defaults of the DFT code."]}, "run_times": {"this_property": ["r²SCAN single point (7 atoms, 240 k-points, spin-polarised): 16 s on 4 vCPUs (Intel Xeon).", "NumPy and SciPy, dipolar sum over the spin density: 2 s on 4 vCPUs (Intel Xeon).", "r²SCAN single point with force-theorem magnetic anisotropy, continued from the converged state (7 atoms, 240 k-points, 1,920-point k-mesh for the non-self-consistent bands, spin-polarised): 3.0 min on 4 vCPUs (Intel Xeon).", "Together these used 13 vCPU-minutes."]}}